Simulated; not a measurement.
{"material": "amorphous Dy₀.₆In₀.₄O₁.₅ on 4H-SiC", "family": "amorphous insulators on GaN and silicon carbide", "design": {"channel": "4H-SiC", "host": "Dy", "guest": "In", "share": 0.4, "nitrogen": 0}, "what": "one periodic stack of amorphous Dy₀.₆In₀.₄O₁.₅ and 4H-SiC(0001), with two interfaces", "formula": "Dy24In16C120H24O72Si120", "method": "Quenched from the melt with the learned potential PET-MAD, and partly relaxed in r²SCAN (our DFT code) with the channel's inner planes held. The barriers use this stack's line-up, HSE06 edges for the channel, and dielectric-dependent PBE0 edges for the vibrating glass. The channel is two mirrored halves, whose backs are capped with hydrogen and face each other across a gap.", "check_against_measurements": {"summary": "Barriers for holes were compared with 18 photoemission values from three groups, mostly of simple oxides on GaN. A change of insulator within one group's values was 0.63 eV off, against 1.03 eV for predicting no change, but among the metal oxides alone it was hardly better than predicting no change. Barriers for electrons failed the same check (1.6 eV off, no better than no change), and oxynitrides, the interface's own dipole and the other properties are unchecked.", "properties": {"barrier for holes": {"bar": "missed, with an error in a change of 0.63 eV, where 0.5 was allowed and predicting no change gives 1.03", "least_change_taken_as_resolved": "0.65 eV"}}, "failed": {"barrier for electrons": "an error in a change of 1.63 eV, against a bar of 0.50 and 1.60 for predicting no change"}}, "known_limit": "Against 12 measured cases on GaN and SiC, ten of this method's conduction edges were within about 0.8 eV, as often high as low. MgO's was about 3 eV too low, and that of an oxide of Al and Ti 1.5 eV too high. So a change in the barrier for electrons between insulators was no better than predicting none. Where our DFT code holds a lanthanide's 4f shell in the core, it uses pslibrary's PAW files with an added f projector. That projector was set by agreement with VASP, so a repeat in VASP isn't wholly independent.", "caveats": ["The learned potential treated Dy as Y. DFT has Dy with its 4f shell in the core, so the edges leave out any 4f levels.", "By our own rule, a cell is partly crystallised if its cations' strongest Bragg peak is over half a perfect crystal's. Glassy ones have 0.15 to 0.4 of it, and some lie between.", "The hybrid's gaps of these glasses can miss those of real films by about 2 eV either way. Silica's is 9.9 eV against a measured 8.9 (Afanas'ev and Stesmans, 2000), and MgO's barriers on GaN are 2.3 eV for holes and 0.1 for electrons, against a measured 1.2 and 2.8 (Supardan and colleagues, 2019)."], "quench_ps": 13.8, "partly_crystallised": false, "strongest_bragg_peak_of_the_cations": 0.346, "barriers_ev": {"electrons": -0.711, "holes": 1.644}, "r2scan_gap_at_one_k_point_ev": 0.036, "largest_force_left_ev_angstrom": 0.207, "structure_from_learned_potential": {"lattice_angstrom": [[9.228, 5.328, 0.0], [-9.228, 5.328, 0.0], [0.0, 0.0, 47.151]], "sites_fractional": [["Si", 0.0089, 0.5043, 0.5817], ["Si", 0.1662, 0.8345, 0.5826], ["Si", 0.9993, 0.9999, 0.5811], ["Si", 0.1734, 0.3376, 0.5819], ["Si", 0.341, 0.6734, 0.5819], ["Si", 0.3342, 0.1664, 0.5819], ["Si", 0.5077, 0.5105, 0.5813], ["Si", 0.6722, 0.8419, 0.5826], ["Si", 0.503, 0.006, 0.5815], ["Si", 0.6685, 0.3376, 0.5839], ["Si", 0.8358, 0.6649, 0.5817], ["Si", 0.8402, 0.1722, 0.5825], ["C", 0.1721, 0.6716, 0.5682], ["C", 0.3337, 0.001, 0.568], ["C", 0.1687, 0.1683, 0.5683], ["C", 0.3378, 0.5044, 0.5678], ["C", 0.5051, 0.8396, 0.568], ["C", 0.5022, 0.337, 0.5689], ["C", 0.673, 0.6743, 0.5679], ["C", 0.8362, 0.0051, 0.5677], ["C", 0.6715, 0.1724, 0.5689], ["C", 0.8369, 0.499, 0.5684], ["C", 0.0013, 0.8339, 0.5678], ["C", 0.0062, 0.3366, 0.5681], ["Si", 0.1676, 0.6677, 0.5283], ["Si", 0.333, 0.9998, 0.5282], ["Si", 0.167, 0.167, 0.5282], ["Si", 0.3338, 0.5006, 0.5281], ["Si", 0.5009, 0.8344, 0.5282], ["Si", 0.5006, 0.3339, 0.5286], ["Si", 0.6679, 0.6684, 0.5282], ["Si", 0.8334, 0.0007, 0.5281], ["Si", 0.6678, 0.1681, 0.5287], ["Si", 0.8336, 0.4992, 0.5284], ["Si", 0.0001, 0.8332, 0.5282], ["Si", 0.0009, 0.3337, 0.5282], ["C", 0.1667, 0.5, 0.5146], ["C", 0.3333, 0.8333, 0.5146], ["C", 0.1667, 1.0, 0.5146], ["C", 0.3333, 0.3333, 0.5146], ["C", 0.5, 0.6667, 0.5146], ["C", 0.5, 0.1667, 0.5146], ["C", 0.6667, 0.5, 0.5146], ["C", 0.8333, 0.8333, 0.5146], ["C", 0.6667, 1.0, 0.5146], ["C", 0.8333, 0.3333, 0.5146], ["C", 0.0, 0.6667, 0.5146], ["C", 0.0, 0.1667, 0.5146], ["Si", 0.1667, 0.5, 0.4744], ["Si", 0.3333, 0.8333, 0.4744], ["Si", 0.1667, 1.0, 0.4744], ["Si", 0.3333, 0.3333, 0.4744], ["Si", 0.5, 0.6667, 0.4744], ["Si", 0.5, 0.1667, 0.4744], ["Si", 0.6667, 0.5, 0.4744], ["Si", 0.8333, 0.8333, 0.4744], ["Si", 0.6667, 1.0, 0.4744], ["Si", 0.8333, 0.3333, 0.4744], ["Si", 0.0, 0.6667, 0.4744], ["Si", 0.0, 0.1667, 0.4744], ["C", 0.1667, 0.6667, 0.461], ["C", 0.3333, 0.0, 0.461], ["C", 0.1667, 0.1667, 0.461], ["C", 0.3333, 0.5, 0.461], ["C", 0.5, 0.8333, 0.461], ["C", 0.5, 0.3333, 0.461], ["C", 0.6667, 0.6667, 0.461], ["C", 0.8333, 0.0, 0.461], ["C", 0.6667, 0.1667, 0.461], ["C", 0.8333, 0.5, 0.461], ["C", 0.0, 0.8333, 0.461], ["C", 0.0, 0.3333, 0.461], ["Si", 0.1667, 0.6667, 0.421], ["Si", 0.3333, 0.0, 0.421], ["Si", 0.1667, 0.1667, 0.421], ["Si", 0.3333, 0.5, 0.421], ["Si", 0.5, 0.8333, 0.421], ["Si", 0.5, 0.3333, 0.421], ["Si", 0.6667, 0.6667, 0.421], ["Si", 0.8333, 0.0, 0.421], ["Si", 0.6667, 0.1667, 0.421], ["Si", 0.8333, 0.5, 0.421], ["Si", 0.0, 0.8333, 0.421], ["Si", 0.0, 0.3333, 0.421], ["C", 1.0, 0.5, 0.4078], ["C", 0.1667, 0.8333, 0.4078], ["C", 0.0, 0.0, 0.4078], ["C", 0.1667, 0.3333, 0.4078], ["C", 0.3333, 0.6667, 0.4078], ["C", 0.3333, 0.1667, 0.4078], ["C", 0.5, 0.5, 0.4078], ["C", 0.6667, 0.8333, 0.4078], ["C", 0.5, 1.0, 0.4078], ["C", 0.6667, 0.3333, 0.4078], ["C", 0.8333, 0.6667, 0.4078], ["C", 0.8333, 0.1667, 0.4078], ["Si", 1.0, 0.5, 0.3676], ["Si", 0.1667, 0.8333, 0.3676], ["Si", 0.0, 0.0, 0.3676], ["Si", 0.1667, 0.3333, 0.3676], ["Si", 0.3333, 0.6667, 0.3676], ["Si", 0.3333, 0.1667, 0.3676], ["Si", 0.5, 0.5, 0.3676], ["Si", 0.6667, 0.8333, 0.3676], ["Si", 0.5, 1.0, 0.3676], ["Si", 0.6667, 0.3333, 0.3676], ["Si", 0.8333, 0.6667, 0.3676], ["Si", 0.8333, 0.1667, 0.3676], ["C", 0.1667, 0.6667, 0.3542], ["C", 0.3333, 0.0, 0.3542], ["C", 0.1667, 0.1667, 0.3542], ["C", 0.3333, 0.5, 0.3542], ["C", 0.5, 0.8333, 0.3542], ["C", 0.5, 0.3333, 0.3542], ["C", 0.6667, 0.6667, 0.3542], ["C", 0.8333, 0.0, 0.3542], ["C", 0.6667, 0.1667, 0.3542], ["C", 0.8333, 0.5, 0.3542], ["C", 0.0, 0.8333, 0.3542], ["C", 0.0, 0.3333, 0.3542], ["H", 0.1667, 0.6667, 0.3315], ["H", 0.3333, 0.0, 0.3315], ["H", 0.1667, 0.1667, 0.3315], ["H", 0.3333, 0.5, 0.3315], ["H", 0.5, 0.8333, 0.3315], ["H", 0.5, 0.3333, 0.3315], ["H", 0.6667, 0.6667, 0.3315], ["H", 0.8333, 0.0, 0.3315], ["H", 0.6667, 0.1667, 0.3315], ["H", 0.8333, 0.5, 0.3315], ["H", 0.0, 0.8333, 0.3315], ["H", 0.0, 0.3333, 0.3315], ["Si", 0.9966, 0.4981, 0.9983], ["Si", 0.1661, 0.8412, 1.0], ["Si", 0.9975, 0.0035, 0.0006], ["Si", 0.1615, 0.3334, 0.0005], ["Si", 0.3324, 0.667, 0.999], ["Si", 0.335, 0.1693, 0.9999], ["Si", 0.4989, 0.5006, 1.0], ["Si", 0.6657, 0.8347, 0.9995], ["Si", 0.4971, 0.9991, 0.9997], ["Si", 0.6641, 0.3346, 0.9984], ["Si", 0.8331, 0.6695, 0.999], ["Si", 0.8278, 0.1654, 0.0011], ["C", 0.1645, 0.6684, 0.0118], ["C", 0.3323, 0.0024, 0.0139], ["C", 0.1668, 0.169, 0.0133], ["C", 0.3317, 0.5006, 0.0128], ["C", 0.497, 0.8318, 0.013], ["C", 0.5, 0.3356, 0.0133], ["C", 0.6653, 0.6664, 0.0132], ["C", 0.8313, 0.0007, 0.0142], ["C", 0.6625, 0.1683, 0.0135], ["C", 0.8324, 0.5007, 0.0121], ["C", 0.998, 0.8358, 0.0133], ["C", 0.9971, 0.3347, 0.0137], ["Si", 0.1663, 0.6669, 0.0526], ["Si", 0.3332, 0.0005, 0.0533], ["Si", 0.1668, 0.167, 0.0532], ["Si", 0.3334, 0.5004, 0.0531], ["Si", 0.4993, 0.8329, 0.053], ["Si", 0.5004, 0.3337, 0.0532], ["Si", 0.6666, 0.6665, 0.053], ["Si", 0.8328, 0.9998, 0.0535], ["Si", 0.6657, 0.1672, 0.0531], ["Si", 0.8331, 0.4998, 0.0526], ["Si", 0.9994, 0.8336, 0.0532], ["Si", 0.9994, 0.3339, 0.0534], ["C", 0.1667, 0.5, 0.0666], ["C", 0.3333, 0.8333, 0.0666], ["C", 0.1667, 1.0, 0.0666], ["C", 0.3333, 0.3333, 0.0666], ["C", 0.5, 0.6667, 0.0666], ["C", 0.5, 0.1667, 0.0666], ["C", 0.6667, 0.5, 0.0666], ["C", 0.8333, 0.8333, 0.0666], ["C", 0.6667, 1.0, 0.0666], ["C", 0.8333, 0.3333, 0.0666], ["C", 0.0, 0.6667, 0.0666], ["C", 0.0, 0.1667, 0.0666], ["Si", 0.1667, 0.5, 0.1068], ["Si", 0.3333, 0.8333, 0.1068], ["Si", 0.1667, 1.0, 0.1068], ["Si", 0.3333, 0.3333, 0.1068], ["Si", 0.5, 0.6667, 0.1068], ["Si", 0.5, 0.1667, 0.1068], ["Si", 0.6667, 0.5, 0.1068], ["Si", 0.8333, 0.8333, 0.1068], ["Si", 0.6667, 1.0, 0.1068], ["Si", 0.8333, 0.3333, 0.1068], ["Si", 0.0, 0.6667, 0.1068], ["Si", 0.0, 0.1667, 0.1068], ["C", 0.1667, 0.6667, 0.1202], ["C", 0.3333, 0.0, 0.1202], ["C", 0.1667, 0.1667, 0.1202], ["C", 0.3333, 0.5, 0.1202], ["C", 0.5, 0.8333, 0.1202], ["C", 0.5, 0.3333, 0.1202], ["C", 0.6667, 0.6667, 0.1202], ["C", 0.8333, 0.0, 0.1202], ["C", 0.6667, 0.1667, 0.1202], ["C", 0.8333, 0.5, 0.1202], ["C", 0.0, 0.8333, 0.1202], ["C", 0.0, 0.3333, 0.1202], ["Si", 0.1667, 0.6667, 0.1602], ["Si", 0.3333, 0.0, 0.1602], ["Si", 0.1667, 0.1667, 0.1602], ["Si", 0.3333, 0.5, 0.1602], ["Si", 0.5, 0.8333, 0.1602], ["Si", 0.5, 0.3333, 0.1602], ["Si", 0.6667, 0.6667, 0.1602], ["Si", 0.8333, 0.0, 0.1602], ["Si", 0.6667, 0.1667, 0.1602], ["Si", 0.8333, 0.5, 0.1602], ["Si", 0.0, 0.8333, 0.1602], ["Si", 0.0, 0.3333, 0.1602], ["C", 1.0, 0.5, 0.1734], ["C", 0.1667, 0.8333, 0.1734], ["C", 0.0, 0.0, 0.1734], ["C", 0.1667, 0.3333, 0.1734], ["C", 0.3333, 0.6667, 0.1734], ["C", 0.3333, 0.1667, 0.1734], ["C", 0.5, 0.5, 0.1734], ["C", 0.6667, 0.8333, 0.1734], ["C", 0.5, 1.0, 0.1734], ["C", 0.6667, 0.3333, 0.1734], ["C", 0.8333, 0.6667, 0.1734], ["C", 0.8333, 0.1667, 0.1734], ["Si", 1.0, 0.5, 0.2136], ["Si", 0.1667, 0.8333, 0.2136], ["Si", 0.0, 0.0, 0.2136], ["Si", 0.1667, 0.3333, 0.2136], ["Si", 0.3333, 0.6667, 0.2136], ["Si", 0.3333, 0.1667, 0.2136], ["Si", 0.5, 0.5, 0.2136], ["Si", 0.6667, 0.8333, 0.2136], ["Si", 0.5, 1.0, 0.2136], ["Si", 0.6667, 0.3333, 0.2136], ["Si", 0.8333, 0.6667, 0.2136], ["Si", 0.8333, 0.1667, 0.2136], ["C", 0.1667, 0.6667, 0.227], ["C", 0.3333, 0.0, 0.227], ["C", 0.1667, 0.1667, 0.227], ["C", 0.3333, 0.5, 0.227], ["C", 0.5, 0.8333, 0.227], ["C", 0.5, 0.3333, 0.227], ["C", 0.6667, 0.6667, 0.227], ["C", 0.8333, 0.0, 0.227], ["C", 0.6667, 0.1667, 0.227], ["C", 0.8333, 0.5, 0.227], ["C", 0.0, 0.8333, 0.227], ["C", 0.0, 0.3333, 0.227], ["H", 0.1667, 0.6667, 0.2497], ["H", 0.3333, 0.0, 0.2497], ["H", 0.1667, 0.1667, 0.2497], ["H", 0.3333, 0.5, 0.2497], ["H", 0.5, 0.8333, 0.2497], ["H", 0.5, 0.3333, 0.2497], ["H", 0.6667, 0.6667, 0.2497], ["H", 0.8333, 0.0, 0.2497], ["H", 0.6667, 0.1667, 0.2497], ["H", 0.8333, 0.5, 0.2497], ["H", 0.0, 0.8333, 0.2497], ["H", 0.0, 0.3333, 0.2497], ["O", 0.1848, 0.1137, 0.8613], ["O", 0.7576, 0.911, 0.8663], ["Dy", 0.972, 0.3342, 0.8233], ["Dy", 0.3319, 0.9719, 0.6468], ["O", 0.1329, 0.0197, 0.6649], ["Dy", 0.2164, 0.1036, 0.707], ["O", 0.1513, 0.3347, 0.9658], ["In", 0.9544, 0.9287, 0.7574], ["O", 0.9747, 0.3253, 0.8721], ["O", 0.4371, 0.2648, 0.7312], ["O", 0.1862, 0.3653, 0.805], ["In", 0.1578, 0.6535, 0.7543], ["O", 0.6014, 0.8677, 0.801], ["O", 0.0285, 0.5073, 0.6159], ["O", 0.4513, 0.9854, 0.7733], ["O", 0.8224, 0.1664, 0.9674], ["O", 0.8503, 0.1763, 0.617], ["O", 0.7289, 0.2482, 0.6749], ["O", 0.3801, 0.6955, 0.8409], ["Dy", 0.9534, 0.6926, 0.8219], ["O", 0.3883, 0.5396, 0.8988], ["O", 0.6558, 0.3399, 0.9634], ["O", 0.0002, 0.495, 0.9628], ["O", 0.7796, 0.235, 0.7959], ["O", 0.7097, 0.1986, 0.7344], ["Dy", 0.6739, 0.0492, 0.6489], ["O", 0.9679, 0.8983, 0.8021], ["Dy", 0.032, 0.1592, 0.6476], ["Dy", 0.9915, 0.1157, 0.8773], ["In", 0.162, 0.6907, 0.9443], ["O", 0.9999, 0.0132, 0.966], ["O", 0.9543, 0.1211, 0.8299], ["O", 0.8375, 0.6499, 0.6155], ["Dy", 0.9119, 0.2233, 0.7079], ["O", 0.0521, 0.8848, 0.7237], ["O", 0.7439, 0.4736, 0.7244], ["O", 0.1923, 0.1338, 0.7663], ["Dy", 0.9499, 0.8116, 0.6467], ["Dy", 0.1919, 0.3415, 0.7551], ["O", 0.4936, 0.4964, 0.9645], ["O", 0.4212, 0.5077, 0.768], ["In", 0.5996, 0.2605, 0.7059], ["In", 0.8253, 0.3914, 0.7619], ["O", 0.965, 0.6445, 0.6734], ["Dy", 0.5267, 0.1409, 0.933], ["Dy", 0.1609, 0.9012, 0.8798], ["O", 0.8377, 0.0654, 0.9134], ["O", 0.0234, 0.405, 0.7445], ["Dy", 0.4586, 0.3455, 0.6432], ["In", 0.3563, 0.7059, 0.8837], ["Dy", 0.6027, 0.2943, 0.825], ["In", 0.8276, 0.8901, 0.9365], ["In", 0.176, 0.0953, 0.9368], ["In", 0.7833, 0.9009, 0.8219], ["Dy", 0.1726, 0.1414, 0.8149], ["Dy", 0.2119, 0.5176, 0.6468], ["Dy", 0.3755, 0.3176, 0.8827], ["O", 0.1828, 0.8289, 0.8376], ["In", 0.5985, 0.5094, 0.7509], ["O", 0.1594, 0.8362, 0.6173], ["Dy", 0.8667, 0.442, 0.6488], ["O", 0.181, 0.3392, 0.6168], ["O", 0.6672, 0.8351, 0.9659], ["O", 0.8339, 0.4474, 0.839], ["O", 0.7447, 0.718, 0.6735], ["O", 0.4638, 0.9165, 0.9001], ["O", 0.3449, 0.1747, 0.9653], ["O", 0.342, 0.1166, 0.9074], ["O", 0.3202, 0.6523, 0.9634], ["O", 0.1664, 0.8555, 0.9653], ["O", 0.6926, 0.7017, 0.9159], ["Dy", 0.6811, 0.0417, 0.7685], ["O", 0.8835, 0.0728, 0.7497], ["O", 0.502, 0.0187, 0.6157], ["O", 0.1496, 0.6679, 0.9015], ["O", 0.3524, 0.6753, 0.616], ["O", 0.3763, 0.1218, 0.8126], ["O", 0.4902, 0.9963, 0.966], ["O", 0.8466, 0.0531, 0.6742], ["O", 0.5821, 0.0953, 0.8467], ["O", 0.9785, 0.5715, 0.7866], ["O", 0.929, 0.7013, 0.8707], ["O", 0.1335, 0.2437, 0.7115], ["In", 0.7234, 0.6871, 0.8742], ["O", 0.3338, 0.1601, 0.6166], ["Dy", 0.5569, 0.7042, 0.6515], ["In", 0.4096, 0.1528, 0.7688], ["O", 0.7403, 0.2516, 0.9091], ["O", 0.3847, 0.4852, 0.6646], ["O", 0.8359, 0.6748, 0.9645], ["O", 0.0197, 0.3627, 0.6676], ["O", 0.663, 0.344, 0.6189], ["Dy", 0.4114, 0.9155, 0.8195], ["Dy", 0.4407, 0.5591, 0.815], ["Dy", 0.8696, 0.4614, 0.8826], ["O", 0.6984, 0.6695, 0.83], ["O", 0.6748, 0.856, 0.617], ["O", 0.7681, 0.7223, 0.7463], ["O", 0.619, 0.3686, 0.7804], ["O", 0.0191, 0.9448, 0.909], ["O", 0.4485, 0.3865, 0.8398], ["Dy", 0.9456, 0.2766, 0.9334], ["O", 0.5211, 0.5287, 0.6154], ["In", 0.8624, 0.6934, 0.7077], ["O", 0.4252, 0.1725, 0.676], ["In", 0.3211, 0.4758, 0.9396], ["In", 0.6716, 0.5234, 0.9385], ["In", 0.6695, 0.0478, 0.8825], ["O", 0.632, 0.439, 0.896], ["O", 0.1712, 0.2697, 0.9136], ["O", 0.4691, 0.864, 0.6642], ["O", 0.9892, 0.9936, 0.6153]]}, "structure_after_r2scan": {"lattice_angstrom": [[9.228, 5.328, 0.0], [-9.228, 5.328, 0.0], [0.0, 0.0, 47.151]], "sites_fractional": [["Si", 0.0089, 0.5032, 0.5818], ["Si", 0.1664, 0.8329, 0.5827], ["Si", 0.0003, 0.9992, 0.5823], ["Si", 0.1704, 0.334, 0.5819], ["Si", 0.3401, 0.6705, 0.5819], ["Si", 0.334, 0.1663, 0.5824], ["Si", 0.506, 0.5064, 0.5812], ["Si", 0.6712, 0.8375, 0.5823], ["Si", 0.5042, 0.0047, 0.5816], ["Si", 0.6694, 0.3368, 0.5835], ["Si", 0.8351, 0.6657, 0.581], ["Si", 0.8381, 0.173, 0.5824], ["C", 0.171, 0.6692, 0.5681], ["C", 0.3334, 0.9995, 0.5685], ["C", 0.1672, 0.1654, 0.5684], ["C", 0.3351, 0.5003, 0.5679], ["C", 0.5034, 0.8364, 0.568], ["C", 0.5011, 0.3339, 0.5688], ["C", 0.6695, 0.6703, 0.5674], ["C", 0.8352, 0.0031, 0.5684], ["C", 0.669, 0.1702, 0.5683], ["C", 0.8366, 0.4979, 0.5683], ["C", 0.0007, 0.8331, 0.5678], ["C", 0.0038, 0.3344, 0.5678], ["Si", 0.1679, 0.6677, 0.5283], ["Si", 0.3335, 0.0001, 0.5284], ["Si", 0.1671, 0.1668, 0.5284], ["Si", 0.3339, 0.5004, 0.5282], ["Si", 0.5011, 0.8343, 0.5283], ["Si", 0.5007, 0.3337, 0.5285], ["Si", 0.6676, 0.6681, 0.5279], ["Si", 0.834, 0.001, 0.5284], ["Si", 0.6678, 0.1682, 0.5284], ["Si", 0.8342, 0.4995, 0.5284], ["Si", 0.0008, 0.8339, 0.5282], ["Si", 0.001, 0.3339, 0.5281], ["C", 0.1667, 0.5, 0.5146], ["C", 0.3333, 0.8333, 0.5146], ["C", 0.1667, 1.0, 0.5146], ["C", 0.3333, 0.3333, 0.5146], ["C", 0.5, 0.6667, 0.5146], ["C", 0.5, 0.1667, 0.5146], ["C", 0.6667, 0.5, 0.5146], ["C", 0.8333, 0.8333, 0.5146], ["C", 0.6667, 1.0, 0.5146], ["C", 0.8333, 0.3333, 0.5146], ["C", 0.0, 0.6667, 0.5146], ["C", 0.0, 0.1667, 0.5146], ["Si", 0.1667, 0.5, 0.4744], ["Si", 0.3333, 0.8333, 0.4744], ["Si", 0.1667, 1.0, 0.4744], ["Si", 0.3333, 0.3333, 0.4744], ["Si", 0.5, 0.6667, 0.4744], ["Si", 0.5, 0.1667, 0.4744], ["Si", 0.6667, 0.5, 0.4744], ["Si", 0.8333, 0.8333, 0.4744], ["Si", 0.6667, 1.0, 0.4744], ["Si", 0.8333, 0.3333, 0.4744], ["Si", 0.0, 0.6667, 0.4744], ["Si", 0.0, 0.1667, 0.4744], ["C", 0.1667, 0.6667, 0.461], ["C", 0.3333, 0.0, 0.461], ["C", 0.1667, 0.1667, 0.461], ["C", 0.3333, 0.5, 0.461], ["C", 0.5, 0.8333, 0.461], ["C", 0.5, 0.3333, 0.461], ["C", 0.6667, 0.6667, 0.461], ["C", 0.8333, 0.0, 0.461], ["C", 0.6667, 0.1667, 0.461], ["C", 0.8333, 0.5, 0.461], ["C", 0.0, 0.8333, 0.461], ["C", 0.0, 0.3333, 0.461], ["Si", 0.1667, 0.6667, 0.421], ["Si", 0.3333, 0.0, 0.421], ["Si", 0.1667, 0.1667, 0.421], ["Si", 0.3333, 0.5, 0.421], ["Si", 0.5, 0.8333, 0.421], ["Si", 0.5, 0.3333, 0.421], ["Si", 0.6667, 0.6667, 0.421], ["Si", 0.8333, 0.0, 0.421], ["Si", 0.6667, 0.1667, 0.421], ["Si", 0.8333, 0.5, 0.421], ["Si", 0.0, 0.8333, 0.421], ["Si", 0.0, 0.3333, 0.421], ["C", 1.0, 0.5, 0.4078], ["C", 0.1667, 0.8333, 0.4078], ["C", 0.0, 0.0, 0.4078], ["C", 0.1667, 0.3333, 0.4078], ["C", 0.3333, 0.6667, 0.4078], ["C", 0.3333, 0.1667, 0.4078], ["C", 0.5, 0.5, 0.4078], ["C", 0.6667, 0.8333, 0.4078], ["C", 0.5, 1.0, 0.4078], ["C", 0.6667, 0.3333, 0.4078], ["C", 0.8333, 0.6667, 0.4078], ["C", 0.8333, 0.1667, 0.4078], ["Si", 1.0, 0.5, 0.3676], ["Si", 0.1667, 0.8333, 0.3676], ["Si", 0.0, 0.0, 0.3676], ["Si", 0.1667, 0.3333, 0.3676], ["Si", 0.3333, 0.6667, 0.3676], ["Si", 0.3333, 0.1667, 0.3676], ["Si", 0.5, 0.5, 0.3676], ["Si", 0.6667, 0.8333, 0.3676], ["Si", 0.5, 1.0, 0.3676], ["Si", 0.6667, 0.3333, 0.3676], ["Si", 0.8333, 0.6667, 0.3676], ["Si", 0.8333, 0.1667, 0.3676], ["C", 0.1667, 0.6667, 0.3542], ["C", 0.3333, 0.0, 0.3542], ["C", 0.1667, 0.1667, 0.3542], ["C", 0.3333, 0.5, 0.3542], ["C", 0.5, 0.8333, 0.3542], ["C", 0.5, 0.3333, 0.3542], ["C", 0.6667, 0.6667, 0.3542], ["C", 0.8333, 0.0, 0.3542], ["C", 0.6667, 0.1667, 0.3542], ["C", 0.8333, 0.5, 0.3542], ["C", 0.0, 0.8333, 0.3542], ["C", 0.0, 0.3333, 0.3542], ["H", 0.1667, 0.6667, 0.3315], ["H", 0.3333, 0.0, 0.3315], ["H", 0.1667, 0.1667, 0.3315], ["H", 0.3333, 0.5, 0.3315], ["H", 0.5, 0.8333, 0.3315], ["H", 0.5, 0.3333, 0.3315], ["H", 0.6667, 0.6667, 0.3315], ["H", 0.8333, 0.0, 0.3315], ["H", 0.6667, 0.1667, 0.3315], ["H", 0.8333, 0.5, 0.3315], ["H", 0.0, 0.8333, 0.3315], ["H", 0.0, 0.3333, 0.3315], ["Si", 0.9949, 0.4944, 0.9983], ["Si", 0.1652, 0.8368, 0.9996], ["Si", 0.9957, 0.0011, 1.0], ["Si", 0.1609, 0.3308, 0.0001], ["Si", 0.332, 0.6649, 0.9991], ["Si", 0.3344, 0.1672, 0.9992], ["Si", 0.499, 0.4987, 0.0014], ["Si", 0.6644, 0.8315, 0.9989], ["Si", 0.497, 0.9974, 0.9988], ["Si", 0.6647, 0.3306, 0.0001], ["Si", 0.8322, 0.6668, 0.9995], ["Si", 0.8265, 0.1628, 0.0006], ["C", 0.1636, 0.6657, 0.0115], ["C", 0.3309, 0.9994, 0.0133], ["C", 0.1654, 0.166, 0.0127], ["C", 0.3301, 0.4979, 0.0129], ["C", 0.4967, 0.8301, 0.0126], ["C", 0.4988, 0.3322, 0.0136], ["C", 0.6654, 0.6649, 0.0136], ["C", 0.8296, 0.9976, 0.0137], ["C", 0.6615, 0.164, 0.0137], ["C", 0.8319, 0.4989, 0.0126], ["C", 0.9977, 0.8339, 0.0128], ["C", 0.9959, 0.3311, 0.0134], ["Si", 0.1664, 0.6668, 0.0526], ["Si", 0.3333, 0.0002, 0.053], ["Si", 0.1666, 0.1666, 0.053], ["Si", 0.333, 0.5, 0.0532], ["Si", 0.4997, 0.833, 0.0528], ["Si", 0.5, 0.3329, 0.0534], ["Si", 0.667, 0.6668, 0.0533], ["Si", 0.8328, 0.9996, 0.0532], ["Si", 0.6656, 0.1663, 0.0532], ["Si", 0.8333, 0.4999, 0.0529], ["Si", 0.9997, 0.8337, 0.053], ["Si", 0.9994, 0.3333, 0.0532], ["C", 0.1667, 0.5, 0.0666], ["C", 0.3333, 0.8333, 0.0666], ["C", 0.1667, 1.0, 0.0666], ["C", 0.3333, 0.3333, 0.0666], ["C", 0.5, 0.6667, 0.0666], ["C", 0.5, 0.1667, 0.0666], ["C", 0.6667, 0.5, 0.0666], ["C", 0.8333, 0.8333, 0.0666], ["C", 0.6667, 1.0, 0.0666], ["C", 0.8333, 0.3333, 0.0666], ["C", 0.0, 0.6667, 0.0666], ["C", 0.0, 0.1667, 0.0666], ["Si", 0.1667, 0.5, 0.1068], ["Si", 0.3333, 0.8333, 0.1068], ["Si", 0.1667, 1.0, 0.1068], ["Si", 0.3333, 0.3333, 0.1068], ["Si", 0.5, 0.6667, 0.1068], ["Si", 0.5, 0.1667, 0.1068], ["Si", 0.6667, 0.5, 0.1068], ["Si", 0.8333, 0.8333, 0.1068], ["Si", 0.6667, 1.0, 0.1068], ["Si", 0.8333, 0.3333, 0.1068], ["Si", 0.0, 0.6667, 0.1068], ["Si", 0.0, 0.1667, 0.1068], ["C", 0.1667, 0.6667, 0.1202], ["C", 0.3333, 0.0, 0.1202], ["C", 0.1667, 0.1667, 0.1202], ["C", 0.3333, 0.5, 0.1202], ["C", 0.5, 0.8333, 0.1202], ["C", 0.5, 0.3333, 0.1202], ["C", 0.6667, 0.6667, 0.1202], ["C", 0.8333, 0.0, 0.1202], ["C", 0.6667, 0.1667, 0.1202], ["C", 0.8333, 0.5, 0.1202], ["C", 0.0, 0.8333, 0.1202], ["C", 0.0, 0.3333, 0.1202], ["Si", 0.1667, 0.6667, 0.1602], ["Si", 0.3333, 0.0, 0.1602], ["Si", 0.1667, 0.1667, 0.1602], ["Si", 0.3333, 0.5, 0.1602], ["Si", 0.5, 0.8333, 0.1602], ["Si", 0.5, 0.3333, 0.1602], ["Si", 0.6667, 0.6667, 0.1602], ["Si", 0.8333, 0.0, 0.1602], ["Si", 0.6667, 0.1667, 0.1602], ["Si", 0.8333, 0.5, 0.1602], ["Si", 0.0, 0.8333, 0.1602], ["Si", 0.0, 0.3333, 0.1602], ["C", 1.0, 0.5, 0.1734], ["C", 0.1667, 0.8333, 0.1734], ["C", 0.0, 0.0, 0.1734], ["C", 0.1667, 0.3333, 0.1734], ["C", 0.3333, 0.6667, 0.1734], ["C", 0.3333, 0.1667, 0.1734], ["C", 0.5, 0.5, 0.1734], ["C", 0.6667, 0.8333, 0.1734], ["C", 0.5, 1.0, 0.1734], ["C", 0.6667, 0.3333, 0.1734], ["C", 0.8333, 0.6667, 0.1734], ["C", 0.8333, 0.1667, 0.1734], ["Si", 1.0, 0.5, 0.2136], ["Si", 0.1667, 0.8333, 0.2136], ["Si", 0.0, 0.0, 0.2136], ["Si", 0.1667, 0.3333, 0.2136], ["Si", 0.3333, 0.6667, 0.2136], ["Si", 0.3333, 0.1667, 0.2136], ["Si", 0.5, 0.5, 0.2136], ["Si", 0.6667, 0.8333, 0.2136], ["Si", 0.5, 1.0, 0.2136], ["Si", 0.6667, 0.3333, 0.2136], ["Si", 0.8333, 0.6667, 0.2136], ["Si", 0.8333, 0.1667, 0.2136], ["C", 0.1667, 0.6667, 0.227], ["C", 0.3333, 0.0, 0.227], ["C", 0.1667, 0.1667, 0.227], ["C", 0.3333, 0.5, 0.227], ["C", 0.5, 0.8333, 0.227], ["C", 0.5, 0.3333, 0.227], ["C", 0.6667, 0.6667, 0.227], ["C", 0.8333, 0.0, 0.227], ["C", 0.6667, 0.1667, 0.227], ["C", 0.8333, 0.5, 0.227], ["C", 0.0, 0.8333, 0.227], ["C", 0.0, 0.3333, 0.227], ["H", 0.1667, 0.6667, 0.2497], ["H", 0.3333, 0.0, 0.2497], ["H", 0.1667, 0.1667, 0.2497], ["H", 0.3333, 0.5, 0.2497], ["H", 0.5, 0.8333, 0.2497], ["H", 0.5, 0.3333, 0.2497], ["H", 0.6667, 0.6667, 0.2497], ["H", 0.8333, 0.0, 0.2497], ["H", 0.6667, 0.1667, 0.2497], ["H", 0.8333, 0.5, 0.2497], ["H", 0.0, 0.8333, 0.2497], ["H", 0.0, 0.3333, 0.2497], ["O", 0.1718, 0.0542, 0.8609], ["O", 0.7452, 0.8654, 0.8654], ["Dy", 0.9715, 0.2763, 0.823], ["Dy", 0.3379, 0.9537, 0.6468], ["O", 0.1453, 0.9886, 0.6655], ["Dy", 0.217, 0.0574, 0.7085], ["O", 0.1526, 0.3309, 0.965], ["In", 0.9475, 0.8788, 0.7565], ["O", 0.9936, 0.2852, 0.8706], ["O", 0.4341, 0.2129, 0.7318], ["O", 0.1823, 0.3, 0.805], ["In", 0.1444, 0.6089, 0.751], ["O", 0.5981, 0.8279, 0.8009], ["O", 0.0278, 0.5022, 0.616], ["O", 0.4529, 0.9422, 0.7742], ["O", 0.8173, 0.1604, 0.9669], ["O", 0.8386, 0.1842, 0.6167], ["O", 0.7335, 0.2075, 0.6756], ["O", 0.3558, 0.6267, 0.8368], ["Dy", 0.9528, 0.6465, 0.8212], ["O", 0.3585, 0.4867, 0.8994], ["O", 0.6613, 0.3304, 0.9653], ["O", 0.9949, 0.488, 0.9632], ["O", 0.7853, 0.1896, 0.7941], ["O", 0.7116, 0.1573, 0.7338], ["Dy", 0.6857, 0.0212, 0.6471], ["O", 0.9607, 0.8472, 0.801], ["Dy", 0.0734, 0.1515, 0.651], ["Dy", 0.9804, 0.0598, 0.8778], ["In", 0.1544, 0.6722, 0.9439], ["O", 0.9934, 0.0074, 0.9649], ["O", 0.9469, 0.0651, 0.8298], ["O", 0.8297, 0.6535, 0.6145], ["Dy", 0.9128, 0.1865, 0.7064], ["O", 0.039, 0.8349, 0.7217], ["O", 0.735, 0.4312, 0.7238], ["O", 0.1859, 0.0763, 0.7648], ["Dy", 0.9447, 0.7932, 0.6477], ["Dy", 0.181, 0.2834, 0.7553], ["O", 0.4972, 0.4961, 0.9663], ["O", 0.4098, 0.448, 0.7682], ["In", 0.5986, 0.2183, 0.7057], ["In", 0.8213, 0.3458, 0.7619], ["O", 0.9446, 0.6044, 0.6712], ["Dy", 0.5386, 0.1528, 0.9328], ["Dy", 0.1681, 0.8604, 0.8799], ["O", 0.8197, 0.0177, 0.9127], ["O", 0.0273, 0.3665, 0.7443], ["Dy", 0.4753, 0.3382, 0.644], ["In", 0.3228, 0.637, 0.8791], ["Dy", 0.6017, 0.2558, 0.8269], ["In", 0.8207, 0.8475, 0.9373], ["In", 0.1696, 0.0395, 0.938], ["In", 0.775, 0.8502, 0.821], ["Dy", 0.1592, 0.0746, 0.8145], ["Dy", 0.2064, 0.5045, 0.6462], ["Dy", 0.3503, 0.2649, 0.8862], ["O", 0.1789, 0.7828, 0.8364], ["In", 0.5948, 0.4647, 0.7518], ["O", 0.1594, 0.8298, 0.6172], ["Dy", 0.8613, 0.398, 0.648], ["O", 0.1708, 0.329, 0.6165], ["O", 0.6622, 0.8232, 0.9652], ["O", 0.8479, 0.4034, 0.8377], ["O", 0.73, 0.6837, 0.6729], ["O", 0.4237, 0.8546, 0.8878], ["O", 0.3424, 0.1709, 0.9647], ["O", 0.3293, 0.0573, 0.9078], ["O", 0.3202, 0.6484, 0.9633], ["O", 0.1621, 0.8442, 0.9641], ["O", 0.6821, 0.6592, 0.9142], ["Dy", 0.6821, 0.9967, 0.7676], ["O", 0.8947, 0.0389, 0.7498], ["O", 0.5085, 0.0142, 0.6159], ["O", 0.1301, 0.6053, 0.902], ["O", 0.3491, 0.6676, 0.616], ["O", 0.3768, 0.0812, 0.8133], ["O", 0.4889, 0.9941, 0.965], ["O", 0.8667, 0.0263, 0.6714], ["O", 0.5917, 0.0589, 0.8449], ["O", 0.9701, 0.5442, 0.7814], ["O", 0.9244, 0.6505, 0.87], ["O", 0.1344, 0.1995, 0.7094], ["In", 0.7329, 0.6595, 0.8733], ["O", 0.3329, 0.1623, 0.6173], ["Dy", 0.5486, 0.6811, 0.6508], ["In", 0.4094, 0.1078, 0.7698], ["O", 0.7416, 0.2205, 0.9048], ["O", 0.3737, 0.4608, 0.6631], ["O", 0.8326, 0.6697, 0.9646], ["O", 0.0241, 0.3361, 0.6684], ["O", 0.6656, 0.3408, 0.6185], ["Dy", 0.4155, 0.8726, 0.8203], ["Dy", 0.428, 0.4927, 0.8154], ["Dy", 0.9031, 0.4237, 0.8815], ["O", 0.6974, 0.6223, 0.8294], ["O", 0.672, 0.8425, 0.6168], ["O", 0.7519, 0.6813, 0.7448], ["O", 0.6192, 0.3271, 0.7816], ["O", 0.008, 0.8873, 0.9095], ["O", 0.4565, 0.3451, 0.844], ["Dy", 0.9541, 0.2279, 0.9332], ["O", 0.516, 0.516, 0.6153], ["In", 0.8445, 0.648, 0.7061], ["O", 0.4328, 0.1554, 0.6752], ["In", 0.3307, 0.4751, 0.9418], ["In", 0.6635, 0.499, 0.9415], ["In", 0.6505, 0.9986, 0.883], ["O", 0.5475, 0.3469, 0.9108], ["O", 0.1429, 0.2001, 0.9131], ["O", 0.4725, 0.845, 0.6638], ["O", 0.9938, 0.9912, 0.6166]]}, "definitions": "The barrier for holes is the channel's valence edge less the insulator's, and that for electrons is the insulator's conduction edge less the channel's. By our own rule, the glass's valence edge passes over one filled level for every 20 anions, which in oxides usually puts it 0.2 to 0.7 eV under the highest, and with nitrogen can put it further. Its conduction edge passes over up to as many empty levels that are spread over fewer than ten atoms.", "run_times": ["r²SCAN and HSE06 on the channel's crystal in our DFT code (8 atoms): 8 s on 16 vCPUs (Intel Xeon).", "melt, quench and vibrations of the glass with PET-MAD, 6 runs (105 atoms): 1,919 to 2,367 s each on 4 vCPUs (AMD EPYC).", "r²SCAN relaxation of the glass in our DFT code, 6 runs (105 atoms): 134 to 602 s each on 16 vCPUs (AMD EPYC, Intel Xeon).", "levels of the glass in our DFT code, once with HSE06 and twice with dielectric-dependent PBE0, 6 runs (105 atoms): 254 to 641 s each on 16 vCPUs (AMD EPYC, Intel Xeon).", "melt and quench of the insulator on the channel with PET-MAD, 10 runs (280 atoms): 1,009 to 1,487 s each on 16 vCPUs (AMD EPYC).", "r²SCAN relaxation of the stack in our DFT code, 10 runs (376 atoms): 245 to 602 s each on 16 vCPUs (AMD EPYC, Intel Xeon)."]}